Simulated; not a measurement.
{"material": "amorphous In₆₀Sn₃₀Zn₁₀ oxide", "nominal_atomic_percent": {"In": 23.08, "O": 61.54, "Sn": 11.54, "Zn": 3.85}, "how_its_cells_were_made": "The learned potential PET-MAD-S 1.6 cooled 6 melts of about 104 atoms (starting temperature 3700 to 4000 K) at 81 to 260 K/ps, with its pressure corrected to DFT's, to 45% of their starting temperature, and then to 300 K in a few ps. VASP, in r²SCAN+rVV10 without spin, then relaxed each glass's atoms and volume at 0 K. Springs kept the hot anions from pairing. So fast a quench leaves more disorder than a real glass has, and the composition may really crystallise or unmix.", "cell": "Number 3 of 6. One cell's values scatter about the glass's.", "atoms_in_the_cell": {"In": 24, "O": 64, "Sn": 12, "Zn": 4}, "structure": {"method": "A learned potential's quench, last relaxed in r²SCAN+rVV10 by our DFT code.", "cubic_cell_side_angstrom": 10.958, "positions_angstrom": {"In": [[0.38, 5.2, 0.9], [3.1, 2.99, 7.38], [8.02, 4.35, 0.73], [6.51, 1.27, 1.14], [1.23, 0.71, 9.94], [2.37, 8.54, 1.26], [2.63, 5.66, 9.59], [3.49, 2.82, 0.02], [5.59, 10.83, 5.98], [0.42, 5.94, 7.06], [1.61, 3.28, 4.2], [8.69, 6.93, 9.77], [7.07, 7.44, 6.44], [6.9, 5.88, 3.7], [3.89, 5.94, 6.35], [4.36, 8.5, 3.87], [9.85, 7.84, 1.99], [9.88, 4.87, 4.0], [4.26, 8.36, 8.89], [8.06, 4.14, 6.69], [7.11, 2.11, 8.99], [10.5, 1.85, 6.59], [1.37, 7.14, 4.09], [8.93, 10.44, 0.83]], "O": [[3.67, 9.97, 7.5], [1.56, 2.25, 6.05], [1.67, 10.23, 5.26], [5.14, 9.9, 10.08], [5.22, 4.69, 2.98], [0.59, 1.31, 3.37], [6.13, 8.92, 4.9], [8.41, 5.72, 5.35], [9.46, 2.92, 4.98], [6.1, 5.53, 0.2], [0.73, 4.72, 9.84], [10.91, 6.29, 2.77], [3.08, 6.99, 2.77], [1.62, 2.13, 0.52], [0.82, 5.24, 5.03], [2.29, 5.05, 7.54], [3.05, 7.69, 5.49], [2.23, 7.72, 8.43], [5.66, 7.35, 2.36], [3.54, 4.16, 5.38], [10.09, 0.02, 5.75], [8.66, 1.55, 2.11], [6.76, 3.32, 5.13], [7.44, 0.32, 4.81], [0.27, 1.98, 8.61], [10.61, 0.48, 0.37], [1.36, 7.04, 0.06], [0.4, 7.91, 6.08], [3.01, 1.62, 9.05], [9.49, 9.86, 2.85], [6.93, 10.1, 1.86], [4.42, 1.74, 6.07], [8.6, 8.6, 5.64], [7.2, 8.35, 10.53], [8.76, 2.35, 7.84], [6.3, 3.73, 7.83], [9.95, 8.7, 0.02], [8.11, 7.57, 3.14], [6.02, 1.89, 3.08], [6.15, 0.5, 8.03], [8.14, 4.3, 2.83], [4.1, 4.02, 9.34], [0.35, 3.81, 2.57], [2.98, 4.83, 0.72], [0.94, 8.8, 2.8], [7.33, 6.36, 8.22], [8.81, 9.34, 8.45], [6.02, 8.82, 7.65], [5.68, 6.29, 5.4], [9.31, 6.12, 0.67], [4.08, 9.57, 1.94], [4.55, 6.36, 8.37], [10.15, 4.35, 7.34], [10.42, 7.16, 8.57], [6.63, 2.91, 10.84], [0.58, 9.83, 8.1], [3.28, 2.22, 3.49], [4.22, 10.59, 4.35], [8.4, 4.58, 9.59], [9.92, 3.3, 0.34], [4.15, 7.51, 0.07], [4.46, 1.2, 0.8], [1.92, 9.73, 10.49], [7.63, 0.37, 10.35]], "Sn": [[7.02, 9.84, 9.07], [9.95, 9.36, 6.85], [4.91, 3.09, 4.35], [10.86, 2.0, 1.64], [0.6, 8.42, 9.68], [5.96, 5.11, 9.2], [7.91, 2.13, 3.92], [7.81, 9.46, 3.91], [4.45, 5.9, 1.55], [5.67, 8.78, 0.87], [10.14, 3.55, 9.23], [2.06, 9.06, 6.76]], "Zn": [[0.24, 10.45, 3.9], [2.81, 0.8, 5.16], [4.32, 0.32, 8.89], [4.03, 0.56, 2.59]]}}, "density": {"method": "The volume that VASP's r²SCAN+rVV10 gave after the learned potential's quench.", "known_error": "It was 4% from the measured density (root mean square) in 45 oxide glasses and dense films.", "g_per_cm3": 6.9}, "thermal_conductivity": {"method": "Calculated by the harmonic theory of Allen and Feldman, in r²SCAN+rVV10 without spin, by our plane-wave PAW DFT code. That relaxed the cell's atoms again at its volume, to 0.003 eV/Å, and found its force constants by perturbation theory, at 500 eV and Γ. They were interpolated to 4×4×4 wavevectors, with the long-ranged forces of the Born charges. A mode's diffusivity sums its couplings to the others by the heat flux, and we gave that sum's delta function a Gaussian's standard deviation of 0.98 meV, which is four spacings of the lower half of the modes. The modes have Bose–Einstein statistics, and the structure is frozen at every temperature. Anharmonicity, the long free paths of sound waves, any electrons' heat and a film's interfaces are left out.", "known_error": "It usually reads low, and it failed its check on films. For about 55 bulk oxide glasses at room temperature, it gave a median 0.8 of the measured value, and 0.65 to 1.1 for eight in ten. About a quarter of those were measured as diffusivities, which we multiplied by our own heat capacities. For 19 oxide and nitride films the median was 0.8 too, but that range was 0.5 to 1.6, and it predicted the changes between one laboratory's films no better than assuming none. In–Zn and In–Ga–Zn oxides read 0.45 to 0.75, and no oxide of Hf or Zr could be checked. Other temperatures are nearly unchecked, and the cold values can be much lower still, as Si₃N₄'s was at 100 K.", "at_300_k_w_per_m_k": 0.872, "along_x_y_and_z_at_300_k_w_per_m_k": [0.89, 0.842, 0.886], "by_temperature_w_per_m_k": {"100 K": 0.487, "150 K": 0.642, "200 K": 0.749, "250 K": 0.822, "300 K": 0.872, "400 K": 0.933, "500 K": 0.965, "600 K": 0.984}}, "dielectric_response": {"method": "Perturbation theory in r²SCAN+rVV10 by our DFT code, on a shifted 2×2×2 mesh, with the ions' part from the harmonic modes at Γ. One soft mode can dominate that part in a cell.", "known_error": "These weren't themselves checked against measurements. In 356 oxide cells both constants were a median 2% above those of a method in VASP, whose static constant erred by about 25% against measured oxides. That one was 1.6 to 1.8 times too high for five of nine films with much La or Zr, and only 0.4 to 0.6 of the four highest measured constants, those of Nb₂O₅, SrTa₂O₆, LaLuO₃ and a bismuth borate.", "electronic_dielectric_constant": 4.52, "static_dielectric_constant": 18.4, "mean_born_charges_e": {"In": 3.36, "O": -2.15, "Sn": 4.03, "Zn": 2.23}}, "notes_on_the_results": {"remarks": ["2 of the 6 melts showed Bragg peaks at first, and ended amorphous only when cooled again, faster."]}, "run_times": ["r²SCAN+rVV10 relaxation, perturbation theory with a field and Allen–Feldman sums in our DFT code (104 atoms): 755 s on 16 vCPUs (AMD EPYC)."]}